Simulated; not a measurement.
{"material": "amorphous Si₀.₉Al₀.₁O₁.₉₅ on SiGe₃", "family": "amorphous insulators on silicon, germanium and other cubic channels", "design": {"channel": "SiGe3", "host": "Si", "guest": "Al", "share": 0.1, "nitrogen": 0}, "what": "one periodic stack of amorphous Si₀.₉Al₀.₁O₁.₉₅ and SiGe₃(001), with two interfaces", "formula": "Al4Ge64O102Si64", "method": "A stack is periodic, with two abrupt interfaces on SiGe₃(001), and has no native oxide, interlayer, hydrogen or fixed charge. The insulator has just enough extra anions to take the electrons of the faces' cut bonds. The channel is an unstrained, ordered cell of eight atoms, and not a random alloy. The insulator was melted and quenched between the faces by the learned potential PET-MAD, with every mass set to 25 u, under restraints that keep the channel whole, its back bonds free of anions, the anions apart and the film unpolarised. Then r²SCAN relaxed it for up to about eight steps at one k-point, with the channel's inner planes held, and lined up the two sides by the potentials at their atoms. The insulator's edges are medians over 6 cells of the glass alone, which PET-MAD quenched and r²SCAN relaxed. They are from PBE0 with 1/ε∞ of exact exchange, in one snapshot of PET-MAD's zero-point and 300 K vibrations. The channel's edges are HSE06's at r²SCAN's lattice, with the valence edge raised as spin–orbit coupling raises r²SCAN's. The code is our DFT code, but for the channel's lattice and spin–orbit shift and the glass's ε∞, which are VASP's.", "check_against_measurements": {"summary": "This method failed its check, against internal photoemission from one group on 12 channels and photoemission from seven groups on silicon. Between channels, a change in the insulator's conduction edge over the channel's valence edge was 0.68 eV off (root mean square), where 0.5 was allowed and predicting no change gives 0.70. A change of insulator was 0.69 eV off for electrons, against 0.64, and 0.87 for holes, against 0.92. Without silica, both were about twice as far off as predicting no change. Against internal photoemission, the conduction edges of insulators other than silica lay 0.5 eV too low on silicon, on average, and 0.5 eV too high on germanium. Barriers for holes were 0.7 eV too high on average, and Al₂O₃'s and HfO₂'s on silicon 0.9 to 2.3 eV too high. Nine of the alloy channels weren't compared, SiGe among them. The channel's gap, which the barrier for electrons subtracts, is unchecked, as are the density, the permittivity and the bonds.", "properties": {}}, "caveats": ["The potential feels no long-range field, and it sets where the ions near the interface end up, and so the interface's dipole. Melting eight pairs again in r²SCAN moved their mean barriers by up to 0.7 eV, and the standard errors leave that out.", "A stack has a gap if r²SCAN gives it over 0.3 eV at its one k-point. The others are averaged in, and the mean is unsound if they are the majority.", "By our own rule, a cell is partly crystallised if its cations' strongest Bragg peak is over half a perfect crystal's. Glassy ones have 0.15 to 0.4 of it, and some lie between.", "The hybrid's gaps of these glasses can miss those of real films by about 2 eV either way. Silica's is 9.9 eV against a measured 8.9 (Afanas'ev and Stesmans, 2000)."], "this_stack": {"electron_barrier_ev": 3.768, "hole_barrier_ev": 4.731, "r2scan_gap_at_one_k_point_ev": 0.366}, "mean_of_all_stacks": {"electron_barrier_ev": 4.417, "hole_barrier_ev": 4.084, "percent_with_a_gap": 60.0}, "partly_crystallised": false, "strongest_bragg_peak_of_the_cations": 0.226, "mean_atom_of_the_channel_faces": {"bonds_to_insulator_anions": 2.0, "bonds_to_insulator_cations": 0.0, "bonds_along_the_face": 0.0, "share_with_under_four_bonds": 0.125}, "largest_force_left_ev_angstrom": 0.24, "quench_ps": 13.8, "structure_from_learned_potential": {"lattice_angstrom": [[11.229, 0.0, 0.0], [0.0, 11.229, 0.0], [0.0, 0.0, 31.867]], "sites_fractional": [["Ge", 0.0299, 0.0202, 0.4348], ["Ge", 0.2425, 0.2283, 0.4365], ["Ge", 0.0335, 0.5118, 0.4422], ["Ge", 0.2894, 0.7908, 0.4449], ["Ge", 0.5062, 0.0105, 0.4536], ["Ge", 0.7319, 0.2278, 0.4313], ["Ge", 0.4772, 0.4999, 0.4431], ["Ge", 0.7647, 0.783, 0.4392], ["Ge", 0.3861, 0.1133, 0.3971], ["Ge", 0.3786, 0.6411, 0.3969], ["Ge", 0.8791, 0.1212, 0.3916], ["Ge", 0.8821, 0.6268, 0.4007], ["Si", 0.1433, 0.3823, 0.3957], ["Si", 0.1416, 0.8769, 0.3955], ["Si", 0.6192, 0.3831, 0.3974], ["Si", 0.6256, 0.8983, 0.3986], ["Si", 0.2552, 0.0011, 0.3521], ["Si", 0.2576, 0.5089, 0.353], ["Si", 0.7496, 0.0005, 0.3513], ["Si", 0.7495, 0.5037, 0.3552], ["Ge", 0.0077, 0.2584, 0.3533], ["Ge", 0.0062, 0.7521, 0.3546], ["Ge", 0.5007, 0.2524, 0.3537], ["Ge", 0.5116, 0.7599, 0.3541], ["Ge", 0.1264, 0.1236, 0.3083], ["Ge", 0.3736, 0.3764, 0.3083], ["Ge", 0.1264, 0.6236, 0.3083], ["Ge", 0.3736, 0.8764, 0.3083], ["Ge", 0.6264, 0.1236, 0.3083], ["Ge", 0.8736, 0.3764, 0.3083], ["Ge", 0.6264, 0.6236, 0.3083], ["Ge", 0.8736, 0.8764, 0.3083], ["Ge", 0.0014, 0.9986, 0.2633], ["Ge", 0.2486, 0.2514, 0.2633], ["Ge", 0.0014, 0.4986, 0.2633], ["Ge", 0.2486, 0.7514, 0.2633], ["Ge", 0.5014, 0.9986, 0.2633], ["Ge", 0.7486, 0.2514, 0.2633], ["Ge", 0.5014, 0.4986, 0.2633], ["Ge", 0.7486, 0.7514, 0.2633], ["Ge", 0.3736, 0.1236, 0.2193], ["Ge", 0.3736, 0.6236, 0.2193], ["Ge", 0.8736, 0.1236, 0.2193], ["Ge", 0.8736, 0.6236, 0.2193], ["Si", 0.1264, 0.3764, 0.2193], ["Si", 0.1264, 0.8764, 0.2193], ["Si", 0.6264, 0.3764, 0.2193], ["Si", 0.6264, 0.8764, 0.2193], ["Si", 0.2486, 0.9986, 0.1762], ["Si", 0.2486, 0.4986, 0.1762], ["Si", 0.7486, 0.9986, 0.1762], ["Si", 0.7486, 0.4986, 0.1762], ["Ge", 0.0014, 0.2514, 0.1762], ["Ge", 0.0014, 0.7514, 0.1762], ["Ge", 0.5014, 0.2514, 0.1762], ["Ge", 0.5014, 0.7514, 0.1762], ["Ge", 0.1264, 0.1236, 0.1321], ["Ge", 0.3736, 0.3764, 0.1321], ["Ge", 0.1264, 0.6236, 0.1321], ["Ge", 0.3736, 0.8764, 0.1321], ["Ge", 0.6264, 0.1236, 0.1321], ["Ge", 0.8736, 0.3764, 0.1321], ["Ge", 0.6264, 0.6236, 0.1321], ["Ge", 0.8736, 0.8764, 0.1321], ["Ge", 0.9963, 0.0024, 0.0892], ["Ge", 0.2477, 0.254, 0.0877], ["Ge", 0.0089, 0.4898, 0.0862], ["Ge", 0.2463, 0.7486, 0.087], ["Ge", 0.5035, 0.9979, 0.0873], ["Ge", 0.7508, 0.2529, 0.0867], ["Ge", 0.5005, 0.505, 0.084], ["Ge", 0.7446, 0.75, 0.0847], ["Ge", 0.3731, 0.1263, 0.0473], ["Ge", 0.3618, 0.6247, 0.0384], ["Ge", 0.8902, 0.1357, 0.0437], ["Ge", 0.8759, 0.6126, 0.0461], ["Si", 0.1304, 0.3664, 0.0393], ["Si", 0.1178, 0.8782, 0.0479], ["Si", 0.6286, 0.3757, 0.0419], ["Si", 0.624, 0.8827, 0.0396], ["Si", 0.2427, 0.0031, 0.0092], ["Si", 0.2744, 0.4639, 0.9947], ["Si", 0.7328, 0.0433, 0.0062], ["Si", 0.7676, 0.4856, 0.0001], ["Ge", 0.0396, 0.2134, 0.9881], ["Ge", 0.9909, 0.7512, 0.0046], ["Ge", 0.4954, 0.2481, 0.0012], ["Ge", 0.4469, 0.7989, 0.999], ["O", 0.59, 0.4645, 0.824], ["O", 0.2598, 0.9589, 0.7657], ["O", 0.305, 0.0846, 0.6526], ["Si", 0.8484, 0.9443, 0.8483], ["Si", 0.5788, 0.092, 0.5524], ["O", 0.3508, 0.3517, 0.8364], ["O", 0.2951, 0.3626, 0.5553], ["O", 0.5326, 0.5389, 0.493], ["O", 0.5813, 0.7484, 0.5979], ["Si", 0.4928, 0.6391, 0.7101], ["O", 0.1353, 0.5517, 0.5377], ["O", 0.8995, 0.2042, 0.6038], ["O", 0.9489, 0.477, 0.7382], ["O", 0.6699, 0.8426, 0.9351], ["O", 0.1447, 0.435, 0.844], ["O", 0.1539, 0.774, 0.5648], ["O", 0.3829, 0.0741, 0.8299], ["Si", 0.2268, 0.7219, 0.8478], ["Si", 0.1356, 0.9516, 0.7388], ["O", 0.6494, 0.8682, 0.7289], ["Si", 0.833, 0.3717, 0.9192], ["Si", 0.1675, 0.0414, 0.6493], ["O", 0.3926, 0.3018, 0.7209], ["O", 0.2715, 0.8593, 0.84], ["O", 0.9106, 0.6852, 0.7779], ["O", 0.5888, 0.3791, 0.6844], ["Si", 0.8462, 0.3856, 0.4993], ["O", 0.6184, 0.7002, 0.81], ["O", 0.353, 0.426, 0.467], ["Si", 0.1004, 0.1633, 0.7848], ["Si", 0.4352, 0.0396, 0.6667], ["Si", 0.8057, 0.888, 0.9392], ["O", 0.7183, 0.9067, 0.8303], ["O", 0.8769, 0.8082, 0.9725], ["O", 0.7455, 0.5319, 0.771], ["Si", 0.2739, 0.9906, 0.816], ["Si", 0.5615, 0.7776, 0.9115], ["O", 0.9516, 0.8897, 0.5578], ["O", 0.9488, 0.8886, 0.8179], ["O", 0.7765, 0.4916, 0.899], ["O", 0.807, 0.6703, 0.615], ["O", 0.1065, 0.1536, 0.4428], ["O", 0.5253, 0.0563, 0.5067], ["Si", 0.5942, 0.8372, 0.8242], ["Si", 0.5064, 0.8834, 0.7396], ["Si", 0.139, 0.688, 0.5241], ["O", 0.5616, 0.4286, 0.9217], ["Si", 0.952, 0.8618, 0.5077], ["O", 0.3907, 0.8944, 0.4653], ["O", 0.9402, 0.338, 0.8838], ["O", 0.225, 0.5098, 0.949], ["O", 0.6217, 0.5253, 0.6182], ["Al", 0.4274, 0.2196, 0.8273], ["O", 0.8025, 0.2624, 0.4788], ["O", 0.9839, 0.5831, 0.6642], ["Si", 0.0115, 0.2651, 0.6288], ["Si", 0.0082, 0.7793, 0.793], ["O", 0.1351, 0.9702, 0.6069], ["O", 0.1536, 0.0898, 0.9837], ["O", 0.4483, 0.9925, 0.7145], ["Si", 0.7854, 0.2601, 0.5797], ["O", 0.6149, 0.6784, 0.6855], ["O", 0.8346, 0.3678, 0.5494], ["O", 0.1933, 0.2457, 0.7572], ["O", 0.7872, 0.4773, 0.6761], ["O", 0.5561, 0.2567, 0.865], ["O", 0.8691, 0.8839, 0.8944], ["O", 0.7602, 0.3, 0.8226], ["O", 0.9292, 0.4965, 0.8234], ["Si", 0.587, 0.2878, 0.9141], ["Si", 0.477, 0.292, 0.6807], ["O", 0.1011, 0.7086, 0.823], ["O", 0.0854, 0.6796, 0.9687], ["O", 0.7048, 0.3163, 0.6172], ["O", 0.6601, 0.7014, 0.4681], ["O", 0.5075, 0.2138, 0.9458], ["Si", 0.0604, 0.8573, 0.5902], ["O", 0.0026, 0.7923, 0.6305], ["O", 0.7023, 0.1711, 0.5531], ["O", 0.6874, 0.5717, 0.9693], ["Si", 0.7022, 0.7959, 0.6891], ["O", 0.1513, 0.9522, 0.6888], ["O", 0.0811, 0.3487, 0.5971], ["O", 0.0884, 0.1596, 0.6502], ["O", 0.4731, 0.9333, 0.6355], ["O", 0.2488, 0.5272, 0.6173], ["O", 0.0283, 0.5443, 0.9025], ["O", 0.3064, 0.604, 0.8337], ["Si", 0.264, 0.3555, 0.7362], ["O", 0.0526, 0.0648, 0.7513], ["O", 0.606, 0.6487, 0.8953], ["O", 0.404, 0.564, 0.6802], ["Si", 0.2732, 0.4636, 0.8219], ["Si", 0.8864, 0.5444, 0.7776], ["Al", 0.1758, 0.4526, 0.5765], ["Si", 0.3116, 0.4752, 0.657], ["O", 0.204, 0.7014, 0.8977], ["O", 0.8574, 0.4032, 0.9689], ["O", 0.699, 0.6156, 0.5465], ["O", 0.5233, 0.8438, 0.8688], ["O", 0.0127, 0.7296, 0.5016], ["O", 0.0726, 0.8278, 0.7513], ["O", 0.2671, 0.4615, 0.7706], ["O", 0.8394, 0.7533, 0.691], ["Si", 0.3625, 0.3398, 0.5084], ["Si", 0.6773, 0.6416, 0.5953], ["O", 0.5233, 0.5622, 0.7516], ["O", 0.8613, 0.0839, 0.8539], ["O", 0.0314, 0.9667, 0.4868], ["O", 0.5072, 0.8985, 0.7899], ["O", 0.2216, 0.4166, 0.6917], ["Si", 0.6176, 0.5683, 0.79], ["Si", 0.6225, 0.3227, 0.8209], ["O", 0.8271, 0.8621, 0.4826], ["O", 0.6368, 0.1066, 0.4373], ["O", 0.4595, 0.7562, 0.9457], ["O", 0.6259, 0.1349, 0.0082], ["O", 0.5383, 0.2515, 0.7895], ["O", 0.7328, 0.2677, 0.9179], ["Si", 0.5929, 0.8856, 0.6128], ["Al", 0.4287, 0.2974, 0.5817], ["Si", 0.6539, 0.5382, 0.9206], ["O", 0.2931, 0.2251, 0.4894], ["O", 0.1607, 0.0833, 0.8226], ["Si", 0.6655, 0.5888, 0.499], ["O", 0.3346, 0.9102, 0.9869], ["O", 0.3774, 0.3686, 0.9896], ["O", 0.0006, 0.2461, 0.8045], ["O", 0.4002, 0.3532, 0.6383], ["Si", 0.136, 0.6102, 0.9287], ["O", 0.4345, 0.7638, 0.7254], ["Si", 0.015, 0.4599, 0.8613], ["Si", 0.9272, 0.4675, 0.6878], ["O", 0.6241, 0.9679, 0.5738], ["O", 0.4799, 0.1527, 0.5832], ["Si", 0.6802, 0.4256, 0.6488], ["O", 0.5159, 0.1605, 0.668], ["Al", 0.8852, 0.2265, 0.8386], ["O", 0.2423, 0.7097, 0.4893], ["O", 0.7636, 0.4944, 0.4818], ["O", 0.9697, 0.3419, 0.6698], ["Si", 0.9091, 0.6999, 0.6498], ["O", 0.6949, 0.8843, 0.649], ["O", 0.979, 0.4157, 0.4821], ["O", 0.4906, 0.3273, 0.5307], ["O", 0.7905, 0.0196, 0.9596]]}, "structure_after_r2scan": {"lattice_angstrom": [[11.229, 0.0, 0.0], [0.0, 11.229, 0.0], [0.0, 0.0, 31.867]], "sites_fractional": [["Ge", 0.0187, 0.0156, 0.4332], ["Ge", 0.2289, 0.2255, 0.436], ["Ge", 0.047, 0.5126, 0.4529], ["Ge", 0.2826, 0.7854, 0.4439], ["Ge", 0.5038, 0.005, 0.451], ["Ge", 0.7269, 0.2255, 0.4304], ["Ge", 0.4726, 0.494, 0.4428], ["Ge", 0.7611, 0.7624, 0.4365], ["Ge", 0.3787, 0.1161, 0.3957], ["Ge", 0.3725, 0.6345, 0.3972], ["Ge", 0.8737, 0.1201, 0.3901], ["Ge", 0.8888, 0.6058, 0.3992], ["Si", 0.1283, 0.3799, 0.3954], ["Si", 0.1348, 0.8734, 0.3958], ["Si", 0.6167, 0.3827, 0.3974], ["Si", 0.6259, 0.888, 0.397], ["Si", 0.2508, 0.998, 0.3524], ["Si", 0.2511, 0.5023, 0.3535], ["Si", 0.7463, 0.9974, 0.3508], ["Si", 0.7462, 0.5023, 0.3545], ["Ge", 0.0054, 0.2552, 0.3526], ["Ge", 0.0018, 0.7469, 0.3545], ["Ge", 0.4995, 0.252, 0.3535], ["Ge", 0.506, 0.7551, 0.3541], ["Ge", 0.1264, 0.1236, 0.3083], ["Ge", 0.3736, 0.3764, 0.3083], ["Ge", 0.1264, 0.6236, 0.3083], ["Ge", 0.3736, 0.8764, 0.3083], ["Ge", 0.6264, 0.1236, 0.3083], ["Ge", 0.8736, 0.3764, 0.3083], ["Ge", 0.6264, 0.6236, 0.3083], ["Ge", 0.8736, 0.8764, 0.3083], ["Ge", 0.0014, 0.9986, 0.2633], ["Ge", 0.2486, 0.2514, 0.2633], ["Ge", 0.0014, 0.4986, 0.2633], ["Ge", 0.2486, 0.7514, 0.2633], ["Ge", 0.5014, 0.9986, 0.2633], ["Ge", 0.7486, 0.2514, 0.2633], ["Ge", 0.5014, 0.4986, 0.2633], ["Ge", 0.7486, 0.7514, 0.2633], ["Ge", 0.3736, 0.1236, 0.2193], ["Ge", 0.3736, 0.6236, 0.2193], ["Ge", 0.8736, 0.1236, 0.2193], ["Ge", 0.8736, 0.6236, 0.2193], ["Si", 0.1264, 0.3764, 0.2193], ["Si", 0.1264, 0.8764, 0.2193], ["Si", 0.6264, 0.3764, 0.2193], ["Si", 0.6264, 0.8764, 0.2193], ["Si", 0.2486, 0.9986, 0.1762], ["Si", 0.2486, 0.4986, 0.1762], ["Si", 0.7486, 0.9986, 0.1762], ["Si", 0.7486, 0.4986, 0.1762], ["Ge", 0.0014, 0.2514, 0.1762], ["Ge", 0.0014, 0.7514, 0.1762], ["Ge", 0.5014, 0.2514, 0.1762], ["Ge", 0.5014, 0.7514, 0.1762], ["Ge", 0.1264, 0.1236, 0.1321], ["Ge", 0.3736, 0.3764, 0.1321], ["Ge", 0.1264, 0.6236, 0.1321], ["Ge", 0.3736, 0.8764, 0.1321], ["Ge", 0.6264, 0.1236, 0.1321], ["Ge", 0.8736, 0.3764, 0.1321], ["Ge", 0.6264, 0.6236, 0.1321], ["Ge", 0.8736, 0.8764, 0.1321], ["Ge", 0.9999, 0.9976, 0.0894], ["Ge", 0.2484, 0.2529, 0.0887], ["Ge", 0.0007, 0.4965, 0.086], ["Ge", 0.2473, 0.7461, 0.087], ["Ge", 0.5023, 0.9986, 0.0878], ["Ge", 0.7484, 0.2546, 0.0861], ["Ge", 0.5, 0.5068, 0.0835], ["Ge", 0.743, 0.7498, 0.0841], ["Ge", 0.3725, 0.1268, 0.0473], ["Ge", 0.362, 0.6259, 0.0365], ["Ge", 0.8698, 0.1142, 0.044], ["Ge", 0.8698, 0.6143, 0.0413], ["Si", 0.1349, 0.3796, 0.042], ["Si", 0.1184, 0.8728, 0.0475], ["Si", 0.6237, 0.3751, 0.0407], ["Si", 0.6163, 0.879, 0.0392], ["Si", 0.24, 0.0033, 0.0112], ["Si", 0.2722, 0.4674, 0.9938], ["Si", 0.7128, 0.0344, 0.0024], ["Si", 0.7588, 0.4812, 0.9973], ["Ge", 0.0452, 0.2037, 0.0118], ["Ge", 0.9908, 0.7546, 0.0026], ["Ge", 0.4893, 0.2497, 0.0003], ["Ge", 0.4413, 0.8029, 0.998], ["O", 0.5777, 0.4533, 0.8224], ["O", 0.2462, 0.9491, 0.7624], ["O", 0.2965, 0.0713, 0.651], ["Si", 0.844, 0.9363, 0.8456], ["Si", 0.5695, 0.0776, 0.5511], ["O", 0.3393, 0.3386, 0.8332], ["O", 0.2898, 0.3548, 0.553], ["O", 0.5203, 0.5294, 0.4944], ["O", 0.5676, 0.7318, 0.5972], ["Si", 0.4821, 0.6274, 0.7084], ["O", 0.1329, 0.5477, 0.5357], ["O", 0.8944, 0.1919, 0.6026], ["O", 0.9388, 0.4712, 0.7358], ["O", 0.6782, 0.8056, 0.9337], ["O", 0.136, 0.4268, 0.8423], ["O", 0.1445, 0.766, 0.5653], ["O", 0.3718, 0.0619, 0.8266], ["Si", 0.2198, 0.7088, 0.843], ["Si", 0.1211, 0.9417, 0.736], ["O", 0.6393, 0.8549, 0.7267], ["Si", 0.8187, 0.3683, 0.9157], ["Si", 0.1578, 0.0336, 0.6471], ["O", 0.3832, 0.2881, 0.7183], ["O", 0.2631, 0.8467, 0.8357], ["O", 0.8959, 0.6779, 0.7768], ["O", 0.5773, 0.3694, 0.6821], ["Si", 0.8363, 0.3716, 0.4997], ["O", 0.6116, 0.688, 0.8099], ["O", 0.3499, 0.4111, 0.4642], ["Si", 0.0892, 0.1521, 0.7821], ["Si", 0.4263, 0.027, 0.6655], ["Si", 0.7982, 0.8836, 0.9376], ["O", 0.7179, 0.8953, 0.8251], ["O", 0.8821, 0.8371, 0.9749], ["O", 0.7343, 0.5204, 0.7692], ["Si", 0.2623, 0.9793, 0.8127], ["Si", 0.5565, 0.7688, 0.9103], ["O", 0.9399, 0.878, 0.5563], ["O", 0.9485, 0.8775, 0.8177], ["O", 0.7587, 0.4867, 0.8959], ["O", 0.7973, 0.6608, 0.6127], ["O", 0.0973, 0.1462, 0.4433], ["O", 0.5226, 0.0471, 0.5042], ["Si", 0.5918, 0.8272, 0.822], ["Si", 0.4973, 0.8714, 0.7379], ["Si", 0.1378, 0.6852, 0.5231], ["O", 0.5472, 0.4149, 0.9195], ["Si", 0.9398, 0.8518, 0.5061], ["O", 0.3868, 0.8927, 0.4598], ["O", 0.9283, 0.334, 0.8815], ["O", 0.2101, 0.51, 0.9498], ["O", 0.6175, 0.5091, 0.6139], ["Al", 0.4166, 0.2071, 0.8246], ["O", 0.7943, 0.2471, 0.4793], ["O", 0.9739, 0.5738, 0.6614], ["Si", 0.0054, 0.2579, 0.6265], ["Si", 0.9988, 0.7682, 0.7905], ["O", 0.1209, 0.9651, 0.6047], ["O", 0.1471, 0.0998, 0.9881], ["O", 0.4398, 0.9826, 0.7137], ["Si", 0.7767, 0.2449, 0.5798], ["O", 0.6045, 0.6643, 0.6836], ["O", 0.8196, 0.3549, 0.5498], ["O", 0.1844, 0.2303, 0.7541], ["O", 0.777, 0.4667, 0.6744], ["O", 0.5444, 0.2442, 0.8632], ["O", 0.8615, 0.8833, 0.8928], ["O", 0.7488, 0.2914, 0.8206], ["O", 0.9203, 0.4875, 0.8207], ["Si", 0.5756, 0.2752, 0.9123], ["Si", 0.468, 0.2793, 0.6781], ["O", 0.0939, 0.6935, 0.8185], ["O", 0.0725, 0.6916, 0.9612], ["O", 0.6972, 0.2982, 0.6181], ["O", 0.6493, 0.6761, 0.4606], ["O", 0.4988, 0.2025, 0.9454], ["Si", 0.0484, 0.8495, 0.589], ["O", 0.9904, 0.7862, 0.6296], ["O", 0.6943, 0.1533, 0.5542], ["O", 0.6723, 0.5613, 0.9667], ["Si", 0.6911, 0.7823, 0.687], ["O", 0.1372, 0.9443, 0.6862], ["O", 0.0731, 0.3411, 0.594], ["O", 0.0854, 0.1559, 0.6485], ["O", 0.4626, 0.9184, 0.6351], ["O", 0.2422, 0.5162, 0.6149], ["O", 0.0187, 0.5391, 0.8998], ["O", 0.2997, 0.5918, 0.8287], ["Si", 0.2538, 0.3408, 0.7329], ["O", 0.0375, 0.054, 0.7493], ["O", 0.5722, 0.6331, 0.8946], ["O", 0.3937, 0.5507, 0.6788], ["Si", 0.2632, 0.4514, 0.8184], ["Si", 0.8748, 0.5365, 0.7753], ["Al", 0.1695, 0.4443, 0.5735], ["Si", 0.3029, 0.4623, 0.6546], ["O", 0.2, 0.6884, 0.8931], ["O", 0.8474, 0.3994, 0.9653], ["O", 0.6926, 0.6156, 0.5431], ["O", 0.5298, 0.8418, 0.868], ["O", 0.0148, 0.7283, 0.4993], ["O", 0.059, 0.8174, 0.7482], ["O", 0.2543, 0.4469, 0.7673], ["O", 0.8285, 0.7406, 0.6893], ["Si", 0.3566, 0.3279, 0.5063], ["Si", 0.6686, 0.63, 0.5925], ["O", 0.512, 0.553, 0.7506], ["O", 0.8549, 0.0766, 0.8496], ["O", 0.0046, 0.9652, 0.4851], ["O", 0.5004, 0.885, 0.7883], ["O", 0.2119, 0.4016, 0.6885], ["Si", 0.6071, 0.5575, 0.7887], ["Si", 0.6107, 0.3119, 0.8192], ["O", 0.813, 0.8345, 0.4831], ["O", 0.6217, 0.111, 0.4325], ["O", 0.452, 0.7697, 0.9441], ["O", 0.6252, 0.1427, 0.0086], ["O", 0.5286, 0.2394, 0.7876], ["O", 0.7223, 0.261, 0.9152], ["Si", 0.5798, 0.8696, 0.6112], ["Al", 0.4196, 0.2834, 0.5793], ["Si", 0.6348, 0.5276, 0.9184], ["O", 0.2828, 0.2146, 0.4884], ["O", 0.1494, 0.072, 0.8199], ["Si", 0.6556, 0.5762, 0.497], ["O", 0.3304, 0.9162, 0.9859], ["O", 0.3691, 0.3667, 0.9869], ["O", 0.9922, 0.2389, 0.8017], ["O", 0.3915, 0.3403, 0.6358], ["Si", 0.1261, 0.6077, 0.9257], ["O", 0.4241, 0.7531, 0.7231], ["Si", 0.0059, 0.4539, 0.8588], ["Si", 0.9174, 0.4591, 0.6853], ["O", 0.6083, 0.9502, 0.5716], ["O", 0.4682, 0.1379, 0.5812], ["Si", 0.6715, 0.4129, 0.6468], ["O", 0.5078, 0.1477, 0.6657], ["Al", 0.8755, 0.2201, 0.8352], ["O", 0.2476, 0.7142, 0.4917], ["O", 0.7504, 0.4768, 0.4818], ["O", 0.9622, 0.3345, 0.6673], ["Si", 0.8983, 0.6907, 0.6478], ["O", 0.6842, 0.8698, 0.6465], ["O", 0.9688, 0.4038, 0.4846], ["O", 0.484, 0.3102, 0.5285], ["O", 0.7548, 0.0146, 0.9538]]}, "definitions": "The barrier for holes is the channel's valence edge less the insulator's, and that for electrons is the insulator's conduction edge less the channel's. By our own rule, the glass's valence edge passes over one filled level for every 20 anions, which in oxides usually puts it 0.2 to 0.7 eV under the highest, and with nitrogen can put it further. Its conduction edge passes over up to as many empty levels that are spread over fewer than ten atoms.", "run_times": ["r²SCAN and HSE06 on the channel's crystal in our DFT code (8 atoms): 227 s on 16 vCPUs (AMD EPYC).", "melt, quench and vibrations of the glass with PET-MAD, 6 runs (118 atoms): 2,426 to 2,746 s each on 4 vCPUs (AMD EPYC).", "r²SCAN relaxation of the glass in our DFT code, 6 runs (118 atoms): 82 to 181 s each on 16 vCPUs (AMD EPYC, Intel Xeon).", "levels of the glass in our DFT code, once with HSE06 and twice with dielectric-dependent PBE0, 6 runs (118 atoms): 219 to 574 s each on 16 vCPUs (AMD EPYC, Intel Xeon).", "melt and quench of the insulator on the channel with PET-MAD, 10 runs (234 atoms): 566 to 1,296 s each on 16 vCPUs (AMD EPYC, Intel Xeon).", "r²SCAN relaxation of the stack in our DFT code, 10 runs (234 atoms): 288 to 669 s each on 16 vCPUs (AMD EPYC, Intel Xeon)."]}